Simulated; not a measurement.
{"formula": "ZrNb", "space_group": "P4/nmm", "property": "electric field gradients and quadrupole couplings", "method": {"name": "r²SCAN", "program": "dft", "known_error": "In our tests on 74 crystals, 83 quadrupole couplings of various elements lay typically 10% from the measured ones, and within 25% four times in five, though small ones can be far off."}, "notes": ["The gradients are for atoms at rest. Vzz is the tensor's principal value of largest size. A coupling is the size of eQVzz/h, for the isotope's tabulated quadrupole moment Q (Stone, IAEA, INDC(NDS)-0833, 2021)."], "caution": "Some of these results are doubtful; see the notes after them.", "values": {"sites": {"Zr": {"Vzz_1e21_V_per_m2": -2.06, "asymmetry": 0.0, "isotope": "91Zr", "quadrupole_coupling_size_MHz": 8.77, "highest_NQR_line_MHz": 2.63}, "Nb": {"Vzz_1e21_V_per_m2": 5.31, "asymmetry": 0.0, "Vzz_axis": "along c", "isotope": "93Nb", "quadrupole_coupling_size_MHz": 41.1, "highest_NQR_line_MHz": 6.85}}}, "structure": {"origin_choice": 2, "cell": {"a": 3.379, "c": 7.212}, "sites": [["Zr", "2c", 0.25, 0.25, 0.146], ["Nb", "2c", 0.25, 0.25, 0.5995]], "relaxed_in": "r²SCAN", "starting_structure": "a calculated one from the Alexandria database"}, "ground_state": {"method": "r²SCAN", "program": "dft", "energy_above_hull_meV_per_atom": 55, "magnetic_order": "none"}, "notes_on_the_results": {"notes": ["By Löwdin's projections, Nb's d orbitals hold 4.42 electrons, and dxy + dx²−y² − (dxz + dyz)/2 − dz² is +0.05, with z along the axis of Vzz. These counts move charge from anions to cations, so they compare only between sites with like neighbours, and to about 0.03 electron. A positive imbalance makes Vzz more positive, but uneven p orbitals, which aren't counted, often outweigh it.", "At Zr, a coarser mesh of k-points may change the gradient by up to a quarter, or by 0.04 × 10²¹ V/m² where it is small."]}, "run_times": {"this_property": ["r²SCAN single point with electric field gradients (4 atoms, 12,500 k-points): 13 s on 16 vCPUs (AMD EPYC).", "r²SCAN single point with electric field gradients (4 atoms, 4,624 k-points): 16 s on 4 vCPUs (AMD EPYC).", "r²SCAN single point (4 atoms, 2,560 k-points): 14 s on 4 vCPUs (AMD EPYC).", "Together these used 5.5 vCPU-minutes."]}}